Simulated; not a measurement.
{"formula": "MgCr3O9", "space_group": "Cc", "property": "Bader charges", "method": {"name": "r²SCAN+U (U = 1 eV on Cr), with Bader's analysis of the density", "program": "our DFT code", "known_error": "In our tests on over 100 crystals, our DFT code's and VASP's mean charges of an element differed by 0.01 e in the median, and by about 0.3 e at most, in perchlorates, where our DFT code's match a calculation with all the electrons."}, "notes": ["Sites are numbered by element in the order of the structure's list, and are given only where an element's atoms differ by 0.05 e or more.", "A Bader charge is not an oxidation state: in a salt it's usually smaller, and in an alloy it also counts how the atoms share the space.", "Our own script averages the atoms' charges, and gives any maximum of the density on a bond between two like atoms of a non-metal or metalloid to those atoms.", "The remaining notes are on the crystal's structure and ground state.", "r²SCAN+U can choose the wrong magnetic order, or give one to a crystal that really has none."], "structure": {"cell": {"a": 14.083, "b": 6.936, "c": 10.163, "beta": 126.91}, "sites": [["Mg", "4a", 0, 0.2337, 0], ["Cr", "4a", 0.1297, 0.4167, 0.8209], ["Cr", "4a", 0.2606, 0.0494, 0.7687], ["Cr", "4a", 0.3686, 0.3981, 0.6799], ["O", "4a", 0.0296, 0.342, 0.8394], ["O", "4a", 0.0873, 0.4638, 0.1574], ["O", "4a", 0.1438, 0.0447, 0.1061], ["O", "4a", 0.2301, 0.4429, 0.4925], ["O", "4a", 0.2238, 0.2151, 0.8529], ["O", "4a", 0.3397, 0.1154, 0.4012], ["O", "4a", 0.3443, 0.1567, 0.7219], ["O", "4a", 0.3878, 0.4639, 0.3212], ["O", "4a", 0.4733, 0.3916, 0.659]], "relaxed_in": "r²SCAN+U (U = 1 eV on Cr)", "starting_structure": "a calculated one from the Alexandria database"}, "values": {"mean_charges_e": {"Mg": 1.78, "Cr": 2.17, "O": -0.92}, "charges_of_unlike_sites_e": {"Cr1": 2.15, "Cr2": 2.22, "Cr3": 2.14, "O1": -0.93, "O2": -0.94, "O3": -0.88, "O4": -0.98, "O5": -0.96, "O6": -0.85, "O7": -0.94, "O8": -0.91, "O9": -0.92}, "mean_basin_volumes_Å3": {"Mg": 4.7, "Cr": 7.9, "O": 17.8}}, "ground_state": {"method": "r²SCAN+U", "program": "our DFT code", "energy_above_hull_meV_per_atom": 113, "magnetic_order": "antiferromagnetic"}, "notes_on_the_results": {"notes": ["The basins leave out 5% of the cell, where the density is under 0.001 electrons per bohr³.", "The remaining notes are on the crystal's structure and ground state.", "In our tests on oxides of tetravalent or pentavalent Cr, so narrow a gap in r²SCAN with a U was typically a quarter of HSE06's. So it may be several times too narrow, though the only one that we could set against measurement was too wide."]}, "run_times": {"this_property": ["Our DFT code, r²SCAN+U single point with Bader charges (26 atoms, 108 k-points, spin-polarised): 2.8 min on 16 vCPUs (AMD EPYC)."]}}